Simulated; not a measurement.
{"formula": "Sm5Si3C", "space_group": "P6_3/mcm", "property": "orbital make-up of the electronic states", "method": {"name": "r²SCAN, with Löwdin's projections of the states", "program": "our DFT code", "known_error": "In our tests on 61 crystals, our DFT code and VASP agreed within 0.05 eV on a centre and 1 point on a share nine times in ten, but another choice of orbitals often changes a share by 10 to 60% of itself, and typically moves a centre by 0.1 eV, or by 0.3 for an early metal's d and 0.7 for a metal's p."}, "notes": ["Our DFT code projects the states on free atoms' orbitals, made orthogonal by Löwdin's method, and our own script averages over energy, so counts and shares are approximate.", "A shell's centre is the mean energy of the middle 80% of its filled states, over all its element's atoms, and its marks are the means around their 10% and 90% points. Its count includes its share of the bonds, so a formally empty shell has one too.", "Energies are from the Fermi level, and states are counted down to −17 eV. A shell may have gaps between its marks, so its centre is a mean and needn't be a level. Weight in a distant band can pull a mark far out, and the centre too.", "Densities of states are of both spins, and are converged to about 5%, except beside narrow peaks and in dips. Those at the Fermi level are averaged over about 0.1 eV, so beside a steep edge they take in its tail.", "The rest of the states lies in shells that aren't named, such as most elements' outer s, or in no orbital, as between the atoms. Most metals' empty p shells aren't projected on, so their neighbours' counts and shares take in part of that weight.", "The d shell of Sm is wide enough to take in part of the neighbours' states, so its weight in the filled states and at the Fermi level can be too high.", "The remaining notes are on the crystal's structure and ground state.", "Sm is calculated as trivalent, with its 4f electrons held in the core, so their moment and levels are left out. Its PAW file is pslibrary's, regenerated with an added f projector that was set by agreement with VASP."], "values": {"filled_shells": {"Sm 5d": {"electrons_per_atom": 2.0, "centre_eV": null, "lower_mark_eV": null, "upper_mark_eV": -0.3}, "Si 3p": {"electrons_per_atom": 3.1, "centre_eV": -1.49, "lower_mark_eV": -2.9, "upper_mark_eV": -0.4}, "C 2p": {"electrons_per_atom": 3.2, "centre_eV": -1.46, "lower_mark_eV": -2.6, "upper_mark_eV": -0.5}}, "states_at_the_fermi_level_per_eV_per_atom": 0.85, "mean_states_per_eV_per_atom_in_ranges_from_the_fermi_level": {"−1.5 to 0 eV": 0.86, "−0.3 to 0 eV": 0.78, "0 to 0.3 eV": 0.4, "0 to 1.5 eV": 0.48}, "shares_at_the_fermi_level_percent": {"Sm 5d": 52, "Si 3p": 32, "C 2p": 12, "the rest": 4}, "states_at_the_fermi_level_per_eV_per_atom_of_its_element": {"Sm 5d": 0.8, "Si 3p": 0.83, "C 2p": 0.91}}, "structure": {"cell": {"a": 8.644, "c": 6.661}, "sites": [["Sm", "4d", "1/3", "2/3", 0], ["Sm", "6g", 0.2223, 0, 0.25], ["Si", "6g", 0.5883, 0, 0.25], ["C", "2b", 0, 0, 0]], "relaxed_in": "r²SCAN", "starting_structure": "a calculated one from the Materials Project"}, "ground_state": {"method": "r²SCAN", "program": "our DFT code", "energy_above_hull_meV_per_atom": 65, "magnetic_order_without_4f_moments": "none"}, "notes_on_the_results": {"notes": ["Part of Sm 5d lies far down, among the s bands, which pull its lower mark down to −6.6 eV, and can pull its centre too, which comes out at −1.96 eV, so neither is given as a value.", "Within 1.5 eV of the Fermi level the density of states, per eV and atom and averaged over about 0.1 eV, is highest (1.44) at the lower end of that range. Within 1.5 eV of the Fermi level it is lowest (0.18) at +0.25 eV."]}, "run_times": {"this_property": ["Our DFT code, r²SCAN single point with density of states (18 atoms, 150 k-points, 810-point k-mesh for the density of states): 32 s on 16 vCPUs (AMD EPYC)."]}}